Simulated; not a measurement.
{"formula": "Ba2PbO4", "space_group": "I4/mmm", "property": "effective masses", "method": {"name": "r²SCAN without spin–orbit coupling or phonons, as the bare bands' conductivity masses, averaged over each edge's carriers at 300 K", "program": "The DFT code and BoltzTraP2 26.3.1", "known_error": "In our tests against HSE06 with spin–orbit coupling, r²SCAN's mean masses were 8% off for the electrons of 12 semiconductors and 13% off for the holes of nine, which were mostly too light."}, "notes": ["A carrier's mass is the harmonic mean over directions.", "The distance to the next band is the least at one k-point, among the states within 0.1 eV of the edge.", "Coordinates of k are in the reciprocal axes of the conventional cell.", "The remaining notes are on the crystal's structure and ground state.", "The gap in r²SCAN is typically 20 to 30% too narrow, by our tests."], "caution": "The crystal's structure or ground state is in some doubt; see the notes after the results.", "structure": {"cell": {"a": 4.328, "c": 13.273}, "sites": [["Ba", "4e", 0, 0, 0.3555], ["Pb", "2a", 0, 0, 0], ["O", "4c", 0, 0.5, 0], ["O", "4e", 0, 0, 0.1625]], "relaxed_in": "r²SCAN", "starting_structure": "a measured one from the Crystallography Open Database"}, "values": {"electron_mass_mₑ": 0.48, "electron_masses_by_direction_mₑ": {"in the ab plane": 0.5, "along c": 0.44}, "electron_density_of_states_mass_mₑ": 0.47, "effective_density_of_conduction_states_at_300_K_per_cm3": 8.1e+18, "conduction_bottom_at": "Γ", "distance_to_the_next_conduction_band_eV": 2.87, "hole_mass_mₑ": 2.0, "hole_masses_by_direction_mₑ": {"in the ab plane": 2.0, "along c": 2.2}, "hole_density_of_states_mass_mₑ": 7.0, "effective_density_of_valence_states_at_300_K_per_cm3": 4.7e+20, "valence_top_at": "zone-boundary point k = (0.5, 0.5, 0)", "distance_to_the_next_valence_band_eV": 0.0}, "ground_state": {"method": "r²SCAN", "program": "dft", "energy_above_hull_meV_per_atom": 0, "magnetic_order": "none"}, "notes_on_the_results": {"notes": ["The remaining notes are on the crystal's structure and ground state.", "Learned potentials relaxed some other structures of this formula and put them higher, and DFT didn't calculate them, so one may still be lower."]}, "run_times": {"this_property": ["r²SCAN single point with band energies, 4 runs (7 atoms, 72 k-points): from 6 s (bands at 70 k-points) to 18 s (bands at 254 k-points) on 4 vCPUs (AMD EPYC), summing to 47 s.", "r²SCAN single point with band energies, 2 runs (7 atoms, 72 k-points, bands at 320 k-points): 6 to 11 s each on 16 vCPUs (AMD EPYC).", "BoltzTraP2, band interpolation and Boltzmann transport (7 atoms, 5 bands, 588 irreducible k-points): 25 s on 4 vCPUs (AMD EPYC).", "Together these used 9.3 vCPU-minutes."]}}